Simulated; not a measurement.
{"formula": "Ca3Au2Ge", "space_group": "Cmmm", "property": "Mössbauer parameters", "of": {"nucleus": "197Au"}, "method": {"name": "r²SCAN", "program": "dft", "known_error": "Those of linear gold(I) were 11 to 38% too small, and those of square-planar gold(III) up to 1.9 mm/s off, most of all where the measured one is near zero."}, "notes": ["Spin–orbit coupling is left out, which can move the gradients at and beside Au. In our tests it moved some heavy elements' by next to nothing, and Bi's in Bi₂Se₃ by over half.", "The line was fitted to shifts from −1.47 to +2.45 mm/s, so one outside that range may be further off."], "caution": "Some of these results are doubtful; see the notes after them.", "structure": {"cell": {"a": 5.013, "b": 15.043, "c": 7.488}, "sites": [["Ca", "4k", 0, 0, 0.2525], ["Ca", "8n", 0, 0.3326, 0.2513], ["Au", "2b", 0.5, 0, 0], ["Au", "2c", 0.5, 0, 0.5], ["Au", "4i", 0, 0.1648, 0], ["Ge", "4j", 0, 0.1661, 0.5]], "relaxed_in": "r²SCAN", "starting_structure": "a calculated one from the Alexandria database"}, "values": {"sites": {"Au1": {"isomer_shift_mm_per_s": null, "quadrupole_splitting_mm_per_s": -0.18, "Vzz_1e21_V_per_m2": -1.7, "asymmetry": 0.4, "Vzz_axis": "along c"}, "Au2": {"isomer_shift_mm_per_s": null, "quadrupole_splitting_mm_per_s": null}, "Au3": {"isomer_shift_mm_per_s": null, "quadrupole_splitting_mm_per_s": 0.2, "Vzz_1e21_V_per_m2": 1.9, "asymmetry": 0.32, "Vzz_axis": "along c"}}}, "ground_state": {"method": "r²SCAN", "program": "dft", "energy_above_hull_meV_per_atom": 78, "magnetic_order": "none"}, "notes_on_the_results": {"notes": ["The parameters are for atoms at rest. Velocities are for the γ ray of 77.3 keV. The splitting has the sign of eQVzz, for the ground level's tabulated quadrupole moment Q of +547 mb (Stone, IAEA, INDC(NDS)-0833, 2021). A site's number counts its element's sites in the structure's order.", "At Au1 the isomer shift comes out as +6.23 mm/s.", "At Au1, a coarser mesh of k-points changes the quadrupole splitting by 0.04 mm/s.", "At Au2 the isomer shift comes out as +6.00 mm/s.", "At Au2 the quadrupole splitting comes out as 0.35 mm/s in size. That isn't given as a value, since a coarser mesh of k-points changes it by 0.16 mm/s.", "At Au3 the isomer shift comes out as +6.70 mm/s.", "At Au3, a coarser mesh of k-points changes the quadrupole splitting by 0.03 mm/s.", "By Löwdin's projections in the DFT code, Au1's d orbitals hold 9.71 electrons, and dxy + dx²−y² − (dxz + dyz)/2 − dz² is +0.01, with z along the axis of Vzz; Au3's d orbitals hold 9.72 electrons, and dxy + dx²−y² − (dxz + dyz)/2 − dz² is −0.01, with z along the axis of Vzz. These counts move charge from anions to cations, so they compare only between sites with like neighbours, and to about 0.03 electron. A positive imbalance makes Vzz more positive, but uneven p orbitals, which aren't counted, often outweigh it.", "The isomer shift is against a source in Pt, from the density at the nucleus by a straight line that is fitted to the measured shifts of 12 sites. It misses those by nearly a fifth of their range, so the shift isn't given as a value."]}, "run_times": {"this_property": ["r²SCAN single point with electric field gradients (12 atoms, 648 k-points): 85 s on 4 vCPUs (Intel Xeon).", "r²SCAN single point with electric field gradients on a coarser k-mesh as a check (12 atoms, 320 k-points): 52 s on 4 vCPUs (Intel Xeon).", "r²SCAN single point (12 atoms, 320 k-points): 11 s on 16 vCPUs (AMD EPYC).", "Together these used 12 vCPU-minutes."]}}